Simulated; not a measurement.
{"formula": "Bi2SbAs3", "space_group": "Pmmn", "property": "optical response and colour of a metal", "method": {"name": "r²SCAN+rVV10", "program": "dft", "known_error": "In our tests on 21 metals, its reflectance near 633 nm missed the measured one by 4 percentage points in the median, but by 19 to 28 in copper, TiN and AuAl₂, and in an earlier test by 38 in VN."}, "notes": ["The spectrum is that of independent particles, without local fields or spin–orbit coupling. The free electrons' damping isn't calculated, but taken as 0.1 eV. The transitions between bands are smeared by 0.1 eV, and their lifetimes, which would smooth peaks and dips, are left out.", "A reflectance is a flat surface's at normal incidence, and the colour is that of its mirror reflection in daylight. They and ε are means over polarisations. The film is free-standing and has that mean ε, and the sunlight is AM1.5G. The sphere is far smaller than the wavelength, and a value for a range is a mean over photon energy.", "The lowest plasmon is taken as the first energy at which ε₁ rises through zero with an ε₂ under 2, or under 5 if that zero is sharp. The strongest peak of energy loss can lie far higher. Over 8 eV ε₁ often grazes zero, so the plasmon can be many eV wide, and another zero could have counted. Its energy hasn't been tested against measurement."], "structure": {"origin_choice": 2, "cell": {"a": 4.17, "b": 12.58, "c": 5.94}, "sites": [["Bi", "4e", 0.25, 0.5822, 0.2404], ["Sb", "2a", 0.25, 0.25, 0.2688], ["As", "2a", 0.25, 0.25, 0.7291], ["As", "4e", 0.25, 0.5904, 0.7579]], "relaxed_in": "r²SCAN+rVV10", "starting_structure": "a calculated one from the Alexandria database"}, "values": {"unscreened_plasma_energy_of_free_electrons_eV": 2.88, "least_unscreened_plasma_energy_over_polarisations_eV": 2.0, "polarisation_of_plasmon_and_onset": "along b", "lowest_plasmon_eV": 16.27, "interband_onset_eV": null, "reflectance_percent": {"450 nm": 90, "550 nm": 90, "633 nm": 89, "650 nm": 89}, "permittivity_at_633_nm": {"ε1": -46, "ε2": 22}, "interband_ε2": {"0.5 eV": 335, "0.75 eV": 317, "1 eV": 136, "1.25 eV": 77, "1.5 eV": 51, "2 eV": 20, "3 eV": 4.7, "5 eV": 1.3}, "plasmonic_quality_−ε1/ε2_at_633_nm": 2.1, "colour_CIELAB": {"L*": 96, "a*": 0, "b*": 0, "C*": 0}, "sunlight_absorbed_by_an_opaque_piece_percent": 12, "daylight_through_a_10_nm_film_percent": 12, "width_of_hyperbolic_range_eV": 0.0, "absorption_of_a_small_sphere_in_water_um2_per_um3": {"400 to 700 nm": 3.4, "700 to 1350 nm": 0.9}, "mean_interband_ε2_from_800_to_2500_nm": 181}, "ground_state": {"method": "r²SCAN+rVV10", "program": "dft", "energy_above_hull_meV_per_atom": 61, "magnetic_order": "none"}, "notes_on_the_results": {"notes": ["The free electrons' plasma energy is 2.88 eV (3.0 along a, 3.4 along b and 2.0 along c). The plasmon is given for light polarised along b, where the crystal conducts best. That polarisation's ε₁ first rises through zero at 0.12 eV, but with an ε₂ of 661 that is too damped to count as a plasmon. The lowest zero that is sharp, or has little loss, is the plasmon at 16.27 eV. By axis, the lowest plasmons are: none under 8 eV (a zero at 5.92 eV is too damped) along a, none under 8 eV (a zero at 0.12 eV is too damped) along b and 6.80 eV (a zero at 6.03 eV is too damped) along c.", "Up to 8 eV, the mean ε₂ of the transitions between bands has local peaks of 398 at 0.6 eV and 6.5 at 7.2 eV. For light polarised along b, the ε₂ of the transitions between bands is already over 1 at 0.3 eV, the lowest energy that is looked at, so no onset is given. A clear window, in which it stays under 1 just above the plasmon, is looked for only where the plasmon lies under 5 eV.", "At 633 nm, depending on the polarisation, it reflects 92% along a, 93% along b and 84% along c, a contrast of 9 points.", "Between 0.5 and 5 eV, a small sphere of it in water absorbs with its most prominent peak at 4.95 eV, where its cross-section for each volume is 430 μm² per μm³ and ε is −3.5 + 1.0i for the polarisation that absorbs most. The sphere's plasmon needs ε₁ near −3.5 and a small ε₂.", "From 6.08 eV to 6.80 eV, ε₁ is negative for one polarisation and positive for another, and that is the widest of several such stretches. But to count as hyperbolic it has to be larger in size than ε₂ in both, and no such range is 0.05 eV wide. Within that stretch it comes nearest at 6.64 eV, where ε is 0.89 + 3.9i along a, 1.2 + 3.9i along b and −1.1 + 3.3i along c."]}, "run_times": {"this_property": ["r²SCAN+rVV10 single point with independent-particle optics (12 atoms, 216 k-points, 108-point k-mesh for the optics, 176 bands, k·p interpolation between the k-points): 67 s on 16 vCPUs (AMD EPYC)."]}}